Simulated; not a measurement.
{"formula": "Gd3Bi2O8", "space_group": "Cm", "property": "Mössbauer parameters", "of": {"nucleus": "155Gd"}, "method": {"name": "r²SCAN", "program": "dft", "known_error": "In our tests its isomer shifts missed 17 measured ones by 0.02 mm/s on average, of a range of 0.7."}, "notes": ["The parameters are for atoms at rest. Velocities are for the γ ray of 86.5 keV. The coupling is eQVzz, for the ground level's tabulated quadrupole moment Q of +1270 mb (Stone, IAEA, INDC(NDS)-0833, 2021). A site's number counts its element's sites in the structure's order.", "The isomer shift is against a source in SmPd₃, from the density at the nucleus by a straight line that is fitted to the measured shifts of 17 sites. Thirteen of those sites are in closely related silicides, and none is in an oxide. In our tests on three metals, Vzz was 0.4 to 1.6 times the measured one.", "Spin–orbit coupling is left out, which can move the gradients at and beside Gd and Bi. In our tests it moved some heavy elements' by next to nothing, and Bi's in Bi₂Se₃ by over half.", "The gradients are those of the magnetic state, whose order, uneven filling of the orbitals or slight distortion can give a site a gradient or an asymmetry that the structure's symmetry forbids.", "Where the asymmetry is near 1, the signs and Vzz's axis say little.", "The remaining notes are on the crystal's structure and ground state.", "The ground state's band edges weren't searched for again with spin–orbit coupling, so its gap with that may be too wide. The ground state's two gaps alone don't show whether spin–orbit coupling has inverted the bands.", "r²SCAN can choose the wrong magnetic order, or give one to a crystal that really has none."], "caution": "The crystal's structure or ground state is in some doubt; see the notes after the results.", "values": {"sites": {"Gd1": {"isomer_shift_mm_per_s": 0.52, "quadrupole_coupling_mm_per_s": -6.14, "Vzz_1e21_V_per_m2": -14.0, "asymmetry": 0.94, "Vzz_axis": "towards a neighbouring O"}, "Gd2": {"isomer_shift_mm_per_s": 0.43, "quadrupole_coupling_mm_per_s": 2.65, "Vzz_1e21_V_per_m2": 6.01, "asymmetry": 0.63, "Vzz_axis": "along b"}, "Gd3": {"isomer_shift_mm_per_s": 0.53, "quadrupole_coupling_mm_per_s": 5.05, "Vzz_1e21_V_per_m2": 11.5, "asymmetry": 0.23, "Vzz_axis": "towards a neighbouring O"}}, "mean_isomer_shift_mm_per_s": 0.5}, "structure": {"cell": {"a": 13.106, "b": 3.735, "c": 9.614, "beta": 120.55}, "sites": [["Gd", "2a", 0, 0, 0], ["Gd", "2a", 0.1675, 0, 0.7516], ["Gd", "2a", 0.5544, 0, 0.374], ["Bi", "2a", 0.3813, 0, 0.6203], ["Bi", "2a", 0.7773, 0, 0.1812], ["O", "2a", 0.1714, 0, 0.5049], ["O", "2a", 0.1973, 0, 0.0166], ["O", "2a", 0.3558, 0, 0.3378], ["O", "2a", 0.3719, 0, 0.8584], ["O", "2a", 0.5814, 0, 0.6367], ["O", "2a", 0.6045, 0, 0.1678], ["O", "2a", 0.9485, 0, 0.1954], ["O", "2a", 0.9749, 0, 0.7411]], "relaxed_in": "r²SCAN", "starting_structure": "a calculated one from the Materials Project"}, "ground_state": {"method": "r²SCAN", "program": "dft", "energy_above_hull_meV_per_atom": 98, "magnetic_order": "antiferromagnetic"}, "notes_on_the_results": {"notes": ["No hyperfine field is given, since in our tests at Eu and Gd its contact part was 3 to 8 times the whole measured field.", "The remaining notes are on the crystal's structure and ground state.", "In r²SCAN, a gap as narrow as this crystal's is often half the real one, or less."]}, "run_times": {"this_property": ["r²SCAN single point with electric field gradients (26 atoms, 270 k-points, spin-polarised): 3.1 min on 16 vCPUs (AMD EPYC)."]}}